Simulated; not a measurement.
{"formula": "C13H20Br2O5", "space_group": "P1", "property": "relaxed structure and formation energy", "method": {"name": "r²SCAN+rVV10", "program": "dft", "known_error": "On molecular and organic crystals with hydrogen in our tests, none with a Hubbard U, it put 14 formation energies 0.1 eV per atom below their measured enthalpies, and made volumes 5% too small, on average. Its competing phases and elements may have used any of our builds. Put on one zero, their energies agreed within 0.13 meV per atom in nine of ten, but about one magnetic run in fifty ended in another state."}, "notes": ["The hull is built from a list of measured and predicted phases of these elements, in the same method. Most of those were relaxed by a learned potential and then loosely by DFT, which in a few left the potential's cell as it was.", "The formation energy leaves out zero-point energy, which matters with so much hydrogen.", "The cohesive energy is relative to free atoms, and not to free molecules.", "An organic compound can lie far above the hull and still keep, since its bonds change only over high barriers.", "The groups are judged by their atoms' distances, and leave out bonds to metals.", "A label such as C1 counts that element's sites, in the structure's order.", "The formation energy is relative to graphite, H₂ molecules, O₂ molecules and solid Br₂.", "Our list of phases has no other structure of this formula, so none was compared.", "In a crystal of molecules, the gap in r²SCAN+rVV10 was typically 35 to 45% narrower than by G₀W₀ in our tests."], "structure": {"cell": {"a": 5.49, "b": 8.333, "c": 9.127, "alpha": 64.89, "beta": 89.79, "gamma": 89.54}, "sites": [["C", "1a", 0, 0, 0], ["C", "1a", 0.0054, 0.2326, 0.7358], ["C", "1a", 0.1267, 0.9643, 0.1591], ["C", "1a", 0.1687, 0.088, 0.8534], ["C", "1a", 0.4711, 0.8524, 0.6124], ["C", "1a", 0.6274, 0.41, 0.1172], ["C", "1a", 0.6712, 0.774, 0.7333], ["C", "1a", 0.7527, 0.338, 0.2829], ["C", "1a", 0.7879, 0.5141, 0.9697], ["C", "1a", 0.8478, 0.291, 0.8435], ["C", "1a", 0.9333, 0.1867, 0.3217], ["C", "1a", 0.9681, 0.9062, 0.3096], ["C", "1a", 0.9634, 0.4193, 0.9019], ["H", "1a", -0.0042, 0.1381, 0.4476], ["H", "1a", 0.0528, 0.5242, 0.7988], ["H", "1a", 0.0833, 0.8616, 0.4178], ["H", "1a", 0.0944, 0.2302, 0.2441], ["H", "1a", 0.1094, 0.3542, 0.9883], ["H", "1a", 0.23, 0.9958, 0.8051], ["H", "1a", 0.2397, 0.0757, 0.1472], ["H", "1a", 0.3274, 0.1447, 0.8856], ["H", "1a", 0.2929, 0.8124, 0.6685], ["H", "1a", 0.4872, 0.996, 0.5535], ["H", "1a", 0.4914, 0.8035, 0.5191], ["H", "1a", 0.494, 0.5082, 0.1173], ["H", "1a", 0.5977, 0.1814, 0.1117], ["H", "1a", 0.6063, 0.2951, 0.373], ["H", "1a", 0.673, 0.3439, 0.7857], ["H", "1a", 0.8466, 0.4463, 0.2966], ["H", "1a", 0.8505, 0.7968, 0.3199], ["H", "1a", 0.8877, 0.1801, 0.671], ["H", "1a", 0.8927, 0.6108, 0.9948], ["H", "1a", 0.9221, 0.8772, 0.0054], ["O", "1a", 0.4874, 0.2797, 0.0956], ["O", "1a", 0.6111, 0.612, 0.8435], ["O", "1a", 0.7973, 0.1208, 0.9738], ["O", "1a", 0.8126, 0.0458, 0.3016], ["O", "1a", 0.8643, 0.8448, 0.7321], ["Br", "1a", 0.1874, 0.4214, 0.5648], ["Br", "1a", 0.365, 0.7719, 0.1941]], "relaxed_in": "r²SCAN+rVV10", "before_relaxation": {"source": "a measured one from the Crystallography Open Database", "space_group": "P1", "cell": {"a": 5.507, "b": 8.434, "c": 9.507, "alpha": 64.62, "beta": 89.6, "gamma": 89.36}, "sites": [["C", "1a", 0, 0, 0], ["C", "1a", 0.0104, 0.221, 0.7396], ["C", "1a", 0.1271, 0.9638, 0.1529], ["C", "1a", 0.171, 0.0781, 0.8588], ["C", "1a", 0.4744, 0.8474, 0.6057], ["C", "1a", 0.6506, 0.4206, 0.0957], ["C", "1a", 0.6743, 0.7743, 0.7219], ["C", "1a", 0.7682, 0.3468, 0.2587], ["C", "1a", 0.8055, 0.5196, 0.9481], ["C", "1a", 0.8552, 0.2881, 0.8371], ["C", "1a", 0.9419, 0.1963, 0.2983], ["C", "1a", 0.9652, 0.914, 0.2959], ["C", "1a", 0.9753, 0.42, 0.8834], ["H", "1a", 0.003, 0.1579, 0.4058], ["H", "1a", 0.0604, 0.5072, 0.7911], ["H", "1a", 0.0683, 0.8784, 0.3896], ["H", "1a", 0.0822, 0.232, 0.226], ["H", "1a", 0.0999, 0.3573, 0.963], ["H", "1a", 0.2205, 0.9891, 0.8219], ["H", "1a", 0.2249, 0.0686, 0.1392], ["H", "1a", 0.3177, 0.1283, 0.8831], ["H", "1a", 0.3177, 0.8068, 0.6576], ["H", "1a", 0.4784, 0.9759, 0.5598], ["H", "1a", 0.4958, 0.8075, 0.5236], ["H", "1a", 0.5341, 0.5119, 0.0966], ["H", "1a", 0.5953, 0.2008, 0.0985], ["H", "1a", 0.6364, 0.3094, 0.3373], ["H", "1a", 0.7001, 0.3391, 0.7811], ["H", "1a", 0.855, 0.4436, 0.2687], ["H", "1a", 0.8649, 0.8121, 0.3082], ["H", "1a", 0.8993, 0.1629, 0.6936], ["H", "1a", 0.9039, 0.609, 0.9648], ["H", "1a", 0.9318, 0.8879, 0.006], ["O", "1a", 0.5, 0.2942, 0.0817], ["O", "1a", 0.6234, 0.6124, 0.8292], ["O", "1a", 0.8056, 0.1254, 0.9709], ["O", "1a", 0.8122, 0.0534, 0.2848], ["O", "1a", 0.8629, 0.848, 0.7187], ["Br", "1a", 0.1913, 0.3979, 0.5695], ["Br", "1a", 0.3475, 0.7648, 0.1944]]}}, "values": {"formation_energy_eV_per_atom": -0.319, "energy_above_hull_meV_per_atom": 200, "cohesive_energy_eV_per_atom": 4.42, "band_gap_eV": 4.48, "gap_is_direct": false, "least_direct_gap_eV": 4.51, "density_g_per_cm3": 1.83, "volume_Å3_per_atom": 9.45, "magnetic_order": "none", "covalent_groups_of_non_metals_per_formula_unit": {"C13H20Br2O5": 1}, "dimensions_of_bonding": 0, "is_polar": true, "nearest_neighbours_Å": {"H–O": 0.97, "C–H": 1.09, "C–O": 1.22, "C–Br": 1.96}, "neighbours": {"C1, C6, C9 and C10": "1 H at 1.09 Å, 1 O at 1.42 to 1.46 Å and 2 C at 1.52 to 1.53 Å", "C2 and C3": "1 H at 1.09 Å, 2 C at 1.52 to 1.53 Å (C–C–C 104 to 117°) and 1 Br at 1.96 to 1.98 Å", "C4, C8 and C13": "2 H at 1.09 to 1.10 Å (105 to 109° apart) and 2 C at 1.52 to 1.53 Å (C–C–C 102 to 117°)", "C5": "3 H at 1.09 Å and 1 C at 1.50 Å", "C7": "2 O at 1.22 and 1.34 Å (124° apart) and 1 C at 1.50 Å", "C11 and C12": "2 H at 1.09 to 1.10 Å (107 to 108° apart), 1 O at 1.41 to 1.43 Å and 1 C at 1.52 Å (O–C–C 108 to 111°)", "H1, H2, H3, H4, H5, H6, H7, H8, H9, H10, H11, H12, H14, H15, H16, H17, H18, H19 and H20": "1 C at 1.09 to 1.10 Å", "H13": "1 O at 0.97 Å, facing 1 O at 1.89 Å (O–H···O 134°)", "O1": "1 H at 0.97 Å and 1 C at 1.42 Å", "O2, O3 and O4": "2 C at 1.34 to 1.46 Å (111 to 118° apart)", "O5": "1 C at 1.22 Å", "Br1 and Br2": "1 C at 1.96 to 1.98 Å"}, "lowest_mixture_of_other_formulas": [{"formula": "(H3O)Br·2H2O", "space_group": "Cc", "share_of_atoms": 0.412, "formation_energy_eV_per_atom": -0.978, "structure_is_from": "the Materials Project"}, {"formula": "C", "share_of_atoms": 0.275}, {"formula": "CH4", "space_group": "I-43m", "share_of_atoms": 0.25, "formation_energy_eV_per_atom": -0.258, "structure_is_from": "the Materials Project"}, {"formula": "(H3O)Br", "space_group": "R3m", "share_of_atoms": 0.062, "formation_energy_eV_per_atom": -0.827, "structure_is_from": "the Materials Project"}], "energy_above_that_mixture_meV_per_atom": 200}, "measured": ["Measured at 173 K: a = 5.507 Å, b = 8.434 Å, c = 9.507 Å, α = 64.62°, β = 89.60° and γ = 89.36° (Journal of Organic Chemistry, 2009; COD 4024387). The relaxed volume is 5.2% smaller. In the measured cell, the relaxed fractional coordinates put every atom but H within 0.20 Å of its measured place, and every H within 0.29 Å. A measured place of H is often rough, above all where it was found with X-rays, which hardly see H and put it too near the atom that it is bonded to.", "Measured: volume 9.97 Å³/atom (173 K, diffraction)."], "notes_on_the_results": {"notes": ["DFT reaches this structure both by itself and after a learned potential has taken the relaxation's first steps. No distortion of lower symmetry was looked for, except any that an order of spins or orbitals brings, so the crystal may be unstable against one.", "Its volume ends 5% smaller than in the measured structure from which it began. The calculation leaves out thermal and zero-point expansion.", "The strongest bonds, judged by their lengths, form separate C₁₃H₂₀O₅Br₂ groups, and the shortest contact between those is H–O at 2.08 Å. Between atoms other than H it is C–O at 3.15 Å.", "No moments survive from a start with parallel spins.", "The band gap is indirect, from the zone-boundary point k = (0.5, 0.5, 0) to the zone-boundary point k = (0.5, 0, 0). The least direct gap lies at the zone-boundary point k = (0.5, 0, 0). Here k is in the reciprocal axes of the conventional cell."]}, "run_times": {"relaxation_and_ground_state": ["The learned potential PET-MAD, first guess at the structure, which DFT may not use (40 atoms): 35 s on 4 vCPUs (AMD EPYC).", "r²SCAN+rVV10 single point, 2 runs (40 atoms, 24 k-points, spin-polarised): 15 to 16 s each on 16 vCPUs (AMD EPYC).", "r²SCAN+rVV10 relaxation, 4 runs (40 atoms): from 21 s (18 k-points, 11 steps) to 42 s (36 k-points, 12 steps) on 16 vCPUs (AMD EPYC), summing to 2.0 min.", "r²SCAN+rVV10 single point with band energies, 2 runs (40 atoms, 36 k-points): 16 s (bands at 30 k-points) and 26 s (bands at 114 k-points) on 16 vCPUs (AMD EPYC).", "Together these used 55 vCPU-minutes."]}}